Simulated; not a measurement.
{"formula": "FeSnF6", "space_group": "C2/m", "property": "altermagnetism and spin splitting", "method": {"name": "r²SCAN+U (U = 2.5 eV on Fe)", "program": "dft", "known_error": "Its classing of a given order agreed with a second analysis for all 137 antiferromagnets in our tests, so it is as sure as the calculated order and structure."}, "notes": ["These values belong to the calculated collinear order, which may well not be the real one, and another order would have others.", "The values leave out spin–orbit coupling.", "The remaining notes are on the crystal's structure and ground state.", "In our tests on five chlorides and bromides, the gap in r²SCAN with a U was up to 1.5 eV too narrow. We have tested no fluoride, whose gap may be several eV too narrow.", "r²SCAN+U can choose the wrong magnetic order, or give one to a crystal that really has none.", "With a U, an order of the d orbitals can distort a crystal far more than it really does."], "caution": "The crystal's structure or ground state is in some doubt; see the notes after the results.", "structure": {"cell": {"a": 7.811, "b": 8.104, "c": 5.554, "beta": 134.5}, "sites": [["Fe", "2a", 0, 0, 0], ["Sn", "2b", 0, 0.5, 0], ["F", "4g", 0, 0.2579, 0], ["F", "4i", 0.1977, 0, 0.8913], ["F", "4i", 0.3131, 0, 0.5163]], "relaxed_in": "r²SCAN+U (U = 2.5 eV on Fe)", "starting_structure": "a calculated one from the Open Quantum Materials Database"}, "values": {"is_altermagnet": false, "largest_spin_moment_within_a_sphere_μB": 3.47}, "ground_state": {"method": "r²SCAN+U", "program": "dft", "energy_above_hull_meV_per_atom": 14, "magnetic_order": "antiferromagnetic"}, "notes_on_the_results": {"notes": ["In the calculated order, spins are opposed in all of the Fe–Fe pairs at 5.55 Å and in all at 5.57 Å. The real crystal's pattern can be another.", "It isn't an altermagnet, since a translation takes one spin's atoms to the other's, which makes the two spins' bands the same at every k-point. None of the orders that were searched is one.", "The remaining notes are on the crystal's structure and ground state.", "The crystal's relaxation began in space group Fm-3m with 8 atoms in the primitive cell, and didn't keep that symmetry.", "The crystal lies 14 meV per atom above another structure of this formula, one from the Materials Project in space group P-1."]}}